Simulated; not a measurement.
{"material": "amorphous Ga₁₄Se₆₄Te₂₂", "family": "infrared chalcogenide glasses", "design": {"base": "Se", "second": "Ga", "second_percent": 14, "third": "Te", "third_percent": 22, "fourth": null, "fourth_percent": 0}, "nominal_atomic_percent": {"Ga": 14.0, "Se": 64.0, "Te": 22.0}, "method": "One cell of this glass. A learned potential (a NEP) made a melt of about 100 atoms at 1400 K. The DFT code then cooled it on r²SCAN+rVV10's own forces, from 1200 to 300 K at 14 K/ps under 0.3 GPa, at Γ, with large-core PAW datasets, a cutoff of 300 eV, a smearing of 0.15 eV, steps of 10 fs and a loose convergence of the electrons. It then relaxed the atoms and the volume at 0 K, with its usual datasets. One cell's values scatter about the glass's. The load was chosen to bring six trial glasses near their measured densities when a learned potential cooled them. So fast a quench leaves more disorder than a real glass has, and the composition may really crystallise or unmix. The DFT code calculated the cells in r²SCAN+rVV10 at Γ, without spin. A cell counts as relaxed if no force is over 0.15 eV/Å. A learned potential proposes how the ions follow a strain or a field, and directions in which it slides are pinned. That can leave one cell's modulus a fifth too high. The moduli are Voigt's averages, an upper bound. Neighbours are counted within 0.4 Å of the sum of their covalent radii but not across four-membered rings, and their means are over the atoms. The mean bond length averages each kind of bond's median. The formation energy is from the elements' crystals, in the same build and at the same cutoff but on their own k-meshes, with no correction. The electrons' responses are plain r²SCAN's. ε∞ and the Born charges are by perturbation theory, on a shifted 2×2×2 mesh. The spectrum is the DFT code's, of independent electrons on a 2×2×2 mesh, with the empty bands raised by HSE06's shift. Tauc's line is fitted where α is 100,000 to 400,000 per cm. The index is at 1550 nm, from that spectrum alone. The index leaves out the defects' absorption, below the Tauc gap or under 0.25 eV in r²SCAN. From that cut up to the foot of the range of Tauc's fit, or to 0.2 eV above the cut if that is higher, ε₂ is capped by a curve of Tauc's form, (1 − cut/E)², which is scaled to meet the spectrum there, so that ε₂ falls to zero with no step. That shape is a choice. The cut, and the share of ε₂ that the cap keeps, are the whole glass's. A nearly gapless cell's index can be a fifth from the others'. In plain r²SCAN this cell's gap is 0.87 eV at Γ, but 0.79 eV on the spectrum's mesh, so a gap at Γ overstates its band gap.", "check_against_measurements": "None of these values has been checked against measurements.", "atoms_in_the_cell": {"Ga": 14, "Se": 64, "Te": 22}, "density_g_per_cm3": 4.838, "youngs_modulus_gpa": null, "mean_coordination": 2.48, "mean_bond_length_angstrom": 2.5, "formation_energy_ev_per_atom": -0.143, "static_dielectric_constant": 15.738, "refractive_index": 3.095, "tauc_gap_ev": 1.155, "bulk_modulus_gpa": null, "shear_modulus_gpa": null, "electronic_dielectric_constant": 9.547, "hse06_gap_between_levels_at_gamma_ev": 1.294, "failures": [], "structure_relaxed_by_dft": {"cubic_cell_side_angstrom": 14.476, "positions_angstrom": {"Ga": [[10.519, 9.303, 12.725], [12.085, 10.833, 4.404], [11.908, 8.75, 9.341], [0.878, 1.566, 6.834], [6.84, 8.725, 5.74], [7.393, 3.154, 10.842], [12.465, 5.257, 3.219], [4.432, 2.371, 11.212], [13.275, 7.607, 0.58], [2.943, 2.934, 4.346], [13.516, 8.427, 12.023], [0.486, 11.672, 6.129], [5.694, 2.861, 1.764], [8.074, 14.183, 5.069]], "Se": [[3.134, 5.855, 8.472], [6.136, 8.682, 1.813], [10.115, 2.979, 14.245], [13.091, 14.282, 9.944], [8.592, 12.904, 13.601], [12.626, 9.758, 13.957], [9.428, 2.271, 9.772], [11.307, 7.464, 11.362], [2.435, 9.201, 12.787], [2.178, 11.021, 7.674], [13.485, 3.037, 3.225], [13.142, 13.429, 1.85], [6.398, 6.36, 5.939], [14.062, 9.55, 10.05], [7.482, 1.243, 1.714], [6.698, 4.793, 0.737], [2.694, 0.867, 5.493], [0.118, 6.691, 13.226], [1.46, 11.687, 3.893], [1.447, 1.942, 9.127], [8.5, 5.201, 11.637], [4.029, 7.751, 1.388], [0.311, 12.74, 10.07], [3.822, 1.739, 0.676], [13.492, 7.118, 4.32], [14.066, 14.042, 6.193], [2.669, 9.526, 0.627], [6.067, 9.964, 3.802], [2.393, 3.726, 11.831], [11.371, 13.16, 4.426], [2.268, 4.994, 5.4], [13.159, 10.196, 6.38], [5.358, 0.523, 7.005], [2.19, 12.751, 14.42], [5.735, 13.646, 5.111], [5.591, 12.591, 1.372], [3.425, 4.631, 13.823], [11.855, 7.078, 7.583], [6.208, 2.444, 12.8], [8.843, 8.602, 14.278], [9.969, 11.157, 11.265], [3.869, 10.783, 11.771], [9.146, 9.427, 5.962], [6.967, 13.8, 12.147], [10.588, 4.774, 4.736], [0.925, 6.569, 8.536], [8.402, 2.136, 5.342], [11.145, 0.942, 0.421], [9.318, 13.23, 3.258], [5.625, 9.888, 7.528], [9.833, 6.095, 8.174], [6.728, 12.355, 10.251], [10.201, 10.372, 9.044], [5.973, 6.416, 10.62], [0.285, 7.961, 2.508], [3.786, 0.05, 11.445], [3.661, 6.744, 10.632], [8.033, 5.051, 2.624], [8.813, 13.07, 7.114], [13.109, 2.501, 11.93], [5.562, 3.075, 9.24], [5.247, 3.436, 4.066], [2.717, 8.176, 5.414], [11.42, 6.264, 1.279]], "Te": [[2.576, 14.079, 9.289], [14.004, 11.006, 2.394], [12.27, 4.334, 13.634], [14.1, 4.422, 9.051], [0.8, 1.66, 12.894], [10.492, 4.567, 10.23], [3.838, 10.449, 5.789], [13.879, 3.687, 6.306], [11.922, 13.875, 7.605], [1.382, 2.443, 2.199], [9.226, 2.726, 2.81], [14.237, 13.43, 13.962], [4.347, 6.266, 4.423], [10.86, 13.908, 12.867], [9.164, 10.498, 1.49], [3.615, 13.824, 1.896], [7.335, 14.37, 8.675], [1.636, 4.999, 1.039], [11.095, 2.569, 6.076], [7.225, 8.664, 10.356], [6.152, 9.928, 12.542], [10.271, 8.978, 3.701]]}}, "notes_on_the_results": {"why_null": "Values of youngs_modulus_gpa, bulk_modulus_gpa and shear_modulus_gpa that aren't known to be sound are left out."}, "run_times": ["melt and quench on a learned NEP in LAMMPS, and an anneal on PET-MAD-S 1.6, of which only 4 hot melts are used here, 6 runs (100 atoms): 1,071 to 1,172 s each on 4 vCPUs (AMD EPYC).", "r²SCAN+rVV10 dynamics in the DFT code, for one of a quench's four stages, 16 runs (100 atoms): 198 to 277 s each on one H100.", "r²SCAN+rVV10 relaxation, 4 runs (100 atoms): 220 to 250 s each on 8 vCPUs (AMD EPYC, Intel Xeon).", "r²SCAN optical spectrum and HSE06 levels in the DFT code, 4 runs (100 atoms): 143 to 202 s each on 16 vCPUs (AMD EPYC, Intel Xeon).", "r²SCAN+rVV10 elastic constants in the DFT code, with the ions' moves proposed by the learned potential PET-MAD-S 1.6, 4 runs (100 atoms): 190 to 393 s each on 16 vCPUs (AMD EPYC, Intel Xeon).", "r²SCAN response to a field in the DFT code, 4 runs (100 atoms): 20 to 25 s each on one H100.", "r²SCAN+rVV10 force constants in the DFT code, along moves proposed by the learned potential PET-MAD-S 1.6, 4 runs (100 atoms): 146 to 312 s each on 16 vCPUs (AMD EPYC, Intel Xeon)."]}